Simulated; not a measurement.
{"step": "AlCpCl2* → AlCl2* + (Cp)*", "abbreviations": {"Cp": "cyclopentadienyl, C5H5"}, "face": "γ-TiAl(110)", "about": "Part of a network of reactions for the thermal atomic layer deposition of TiAl on itself. The slab was cut from the crystal at rev-vdW-DF2's lattice (a = 2.808, c = 4.064 Å), and is 8.4 Å thick, with its lowest 57% of atoms held and Al outermost. Its indices are those of the usual four-atom cell, whose a is √2 times that one. In rev-vdW-DF2 it had the lowest surface energy, by only 1 to 3%, of 8 endings of 5 low-index faces that aren't polar, each in its smallest cell, at chemical potentials midway between those of the film's equilibria with its two neighbouring solids. In rev-vdW-DF2's tests of this slab with Cl, CO and an adatom, a finer k-mesh than the energies' moved an energy of adsorption by up to 0.02 eV (1.3%), a wider cell (where the site was the same) by 0.02 eV (1.4%), and more held layers by 0.09 eV (6.0%), where the percentages are of those energies' mean size. The film is taken to be this form of the crystal, though it may grow in another, or be amorphous. The clean slab has no moment in rev-vdW-DF2, but r²SCAN+rVV10 has a magnetic state that is 5 meV an atom lower, which isn't used.", "method": "Plane-wave PAW DFT in our DFT code. rev-vdW-DF2 made the structures and vibrations, from starts that learned potentials proposed, and r²SCAN+rVV10, optB88-vdW and RPBE are single points on those structures. optB88-vdW is close kin to rev-vdW-DF2, so their agreement shows little, and RPBE has no dispersion, so it binds large fragments too weakly. A star marks what is adsorbed. Each fragment is alone in its cell on a clean face, where a film that grows is crowded and rough. Energies are electronic, with no zero-point energy unless they say so. The slab is Al48Ti36, with its lowest 48 atoms held, in a cell of 1.37 nm² by 25 Å, with a dipole correction. Its k-mesh is 2×2 shifted for structures and 3×3 for energies, which are extrapolated from a Gaussian smearing of 0.2 eV. Each energy had a search for lower electronic states. rev-vdW-DF2's also tested for a magnet, and the other methods have spin only where it found one. Wavenumbers are with the slab held still, so by the reduced mass the stretch of a bond to one of its atoms is too low, by up to about half where that atom is much the lighter. Reactants and products are each at their lowest found, and apart, from runs that aren't among those timed here. Free molecules and solids were relaxed in rev-vdW-DF2 too, in cells and meshes of their own, and each method has one cutoff for them and the slab. Atoms count as bonded within 1.22 times the sum of their covalent radii plus 0.1 Å, and hollows of different stacking aren't told apart.", "search": "The learned potential PET-MAD began 32 scans, and refined the lowest, which it also tried at 24 other places. Another learned potential climbed from 32 copies of the lowest tops. DFT tried 2 of the lowest paths, and a lower one may exist. Moves between sites and conformers are taken to be faster than the step. One calculator jumped between all these structures, which is the likely cause of any warning on its trajectory's energy.", "known_errors": ["Against 15 barriers of small molecules on Ru, Rh, Ir and NiAl, derived from measurements (three are those of functionals that match molecular beams, one of them RPBE), the mean absolute error was 0.41 eV (46% of the mean size) in rev-vdW-DF2, 0.50 (55%) in r²SCAN+rVV10, 0.35 (39%) in optB88-vdW and 0.16 (18%) in RPBE. On average rev-vdW-DF2 put the 7 from the gas 0.56 eV (77%) too low, the 5 splittings on the surface 0.29 eV (31%) too low and the 3 recombinations 0.28 eV (22%) too high. In rev-vdW-DF2, 29 differences between them of over 0.2 eV (0.87 on average) were 58% off, and 86% had the right sign. So rev-vdW-DF2 missed our pass mark (0.2 eV and 25%, with differences under 50% off and 85% right in sign). RPBE met it. Trends between faces are barely tested. No measured case had a halogen, a precursor or a large ligand, or was on Mo or a silicide.", "In all 26 whole reactions that were checked against tabulated enthalpies (of metal halides, carbonyls and RuO₄), all four methods put the way from the gaseous precursor to the film too far uphill, by a mean 1.6 to 1.9 eV a molecule (47% to 57% of the mean size). Their spread doesn't show this error, and how it's shared among the steps is unknown.", "A random 162 steps were searched again on PET-MAD alone, about three times as hard and from another seed. In rev-vdW-DF2 its top was over 0.1 eV lower (about 14% of a typical barrier) in 24, and that much higher in 11. Only 10 of the lower ones were converged saddles that lead to the products, and those were at most 0.5 eV lower.", "As a test of the program alone, VASP made r²SCAN+rVV10 single points on the same structures for 1099 steps of smaller fragments without spin. Its barriers differed from our DFT code's by a mean 0.004 eV (0.6% of their mean size), and by at most 0.03."], "outcome": "The top is a saddle that was converged on DFT's forces, with a negative curvature along its mode. DFT relaxations from its two sides gave the structures before and after it. Those could stop at 0.05 eV/Å, so either may be a shelf and no true minimum.", "top_above_the_reactants_eV": {"rev-vdW-DF2": 0.39, "r²SCAN+rVV10": 0.43, "optB88-vdW": 0.39, "RPBE": 0.4, "range": "0.04 eV, 10% of their mean size (0.04 eV without RPBE)"}, "top_above_the_free_molecule_eV": {"rev-vdW-DF2": -1.64, "r²SCAN+rVV10": -1.6, "optB88-vdW": -1.66, "RPBE": -0.42, "range": "1.24 eV, 93% of their mean size (0.06 eV without RPBE)", "signs": "agree"}, "reaction_energy_eV": {"rev-vdW-DF2": 0.18, "r²SCAN+rVV10": 0.21, "optB88-vdW": 0.18, "RPBE": 0.01, "range": "0.20 eV, 138% of their mean size (0.03 eV without RPBE)", "signs": "too near zero to tell"}, "rates": {"about": "By transition-state theory, at kT/h over the highest in free energy of the top and the two sides, with no tunnelling, diffusion or count of equivalent paths. Where two fragments meet, a constant is per site, and is to be multiplied by both coverages. The adsorbate's atoms vibrate harmonically on a rigid slab, with imaginary modes and those under 50 cm⁻¹ raised to that, which understates the entropy of what is loosely bound.", "°C": [200, 300, 400], "forward": {"rev-vdW-DF2_zero_point_change_to_the_top_eV": -0.03, "rev-vdW-DF2_prefactor_over_the_top_at_300_°C_per_s": "6.4e+12", "log10_rate_constant_per_s": {"rev-vdW-DF2": [8.9, 9.6, 10.1], "r²SCAN+rVV10": [8.5, 9.3, 9.8], "optB88-vdW": [8.9, 9.6, 10.1], "RPBE": [8.8, 9.5, 10.0], "range": [0.4, 0.3, 0.3], "range_without_RPBE": [0.4, 0.3, 0.3]}}, "backward": {"rev-vdW-DF2_zero_point_change_to_the_top_eV": -0.01, "rev-vdW-DF2_prefactor_over_the_top_at_300_°C_per_s": "7.0e+11", "log10_rate_constant_per_s": {"rev-vdW-DF2": [9.7, 10.1, 10.3], "r²SCAN+rVV10": [9.6, 10.0, 10.3], "optB88-vdW": [9.6, 10.0, 10.3], "RPBE": [7.7, 8.4, 8.9], "range": [2.0, 1.7, 1.4], "range_without_RPBE": [0.1, 0.1, 0.0]}}, "from_the_gas": {"about": "Of an ideal gas that is trapped at every collision, and then either leaves or takes this step, on 15 sites a nm².", "collisions_per_site_and_s_at_10_Pa": [6300.0, 5700.0, 5300.0], "log10_chance_per_collision": {"rev-vdW-DF2": [0.0, 0.0, 0.0], "r²SCAN+rVV10": [0.0, 0.0, 0.0], "optB88-vdW": [0.0, 0.0, 0.0], "RPBE": [-0.7, -1.3, -1.7], "range": [0.7, 1.3, 1.7], "range_without_RPBE": [0.0, 0.0, 0.0]}}}, "in_rev-vdW-DF2": {"apart": {"AlCpCl2*": "Al to 4 Al and 1 Ti; Cl to 1 Al (×2)", "AlCl2*": "Al to 4 Al and 1 Ti; Cl to 1 Al (×2)", "(Cp)*": "C to 1 Al (×2)"}, "along_the_path": {"before": {"eV_against_the_top_on_the_structures_mesh": -0.02, "parting_Al1–C4_Å": 2.23, "bonded": "Al to 3 Al and 1 Ti; C to 1 Al; Cl to 1 Al (×2)"}, "top": {"eV_against_the_top_on_the_structures_mesh": 0.0, "parting_Al1–C4_Å": 2.55, "bonded": "Al to 4 Al and 1 Ti; C to 1 Al (×2); Cl to 1 Al (×2)"}, "after": {"eV_against_the_top_on_the_structures_mesh": -0.07, "parting_Al1–C4_Å": 3.26, "bonded": "Al to 4 Al and 1 Ti; C to 1 Al (×2); Cl to 1 Al"}}, "at_the_top": {"bonds_to_the_slab_Å": {"Al1–Ti(s)": [2.63], "Al1–Al(s)": [2.75, 2.79, 2.93, 3.02], "C2–Al(s)": [2.55], "C8–Al(s)": [2.35], "Cl12–Al(s)": [2.55], "Cl13–Al(s)": [2.65]}, "own_bonds_Å": {"C2–C4": 1.44, "C4–C6": 1.41, "C6–C8": 1.42, "C2–C10": 1.4, "C8–C10": 1.43, "Al1–Cl12": 2.3, "Al1–Cl13": 2.28}, "bader_charge_e": -1.41, "bader_charges_e": {"Al1": 1.01, "C2": -0.23, "C4": -0.24, "C6": -0.04, "C8": -0.33, "C10": -0.09, "Cl12": -0.86, "Cl13": -0.85}, "work_function_eV": {"clean": 4.29, "with_it": 4.45}, "d_band_centre_of_the_bonded_atoms_when_clean_eV": 1.13, "largest_move_of_a_slab_atom_Å": 0.21, "wavenumbers_cm-1": "19i 42 66 67 75 110 120 130 145 150 177 195 205 347 366 562 575 717 736 768 809 818 847 874 975 998 1032 1044 1107 1224 1337 1349 1401 1413 3096 3099 3119 3137 3142", "structure_Å": "Al1 0.00 0.00 1.36; C2 -2.66 1.53 2.58; H3 -3.26 0.63 2.68; C4 -1.25 1.63 2.87; H5 -0.68 0.87 3.41; C6 -0.88 2.99 2.82; H7 0.11 3.39 3.00; C8 -2.04 3.75 2.50; H9 -2.13 4.83 2.62; C10 -3.14 2.84 2.40; H11 -4.17 3.11 2.19; Cl12 1.87 0.63 2.55; Cl13 -1.07 -1.62 2.56; Ti(s) 0.02 -0.24 -1.26; Al(s) 2.10 -1.66 -0.05; Al(s) -2.03 -1.69 0.08; Al(s) 2.19 1.15 0.07; Al(s) -2.18 1.13 0.11; Al(s) -1.99 3.95 0.16"}}, "notes": ["No barrier was sought between the gas and its adsorbed state."], "run_times": ["a search for a fragment's poses with the learned potential PET-MAD (97 atoms): 1,547 s on 16 vCPUs (Intel Xeon).", "a search for a step's saddles with the learned potential PET-MAD (97 atoms): 1,835 s on 16 vCPUs (Intel Xeon).", "rev-vdW-DF2 search for a saddle and its ends in our DFT code, with the learned potential PET-MAD choosing the steps, 2 runs (97 atoms): 380 to 490 s each on 16 vCPUs (AMD EPYC).", "rev-vdW-DF2 relaxation of a slab in our DFT code (84 atoms): 24 s on 16 vCPUs (AMD EPYC).", "rev-vdW-DF2 single point on a slab in our DFT code, with a search for lower electronic states, 3 runs (84 to 97 atoms): 22 to 586 s each on 16 vCPUs (AMD EPYC).", "r²SCAN+rVV10 single point on a slab in our DFT code, with a search for lower electronic states, 2 runs (84 to 97 atoms): 85 to 208 s each on 16 vCPUs (AMD EPYC).", "optB88-vdW single point on a slab in our DFT code, with a search for lower electronic states, 2 runs (84 to 97 atoms): 35 to 51 s each on 16 vCPUs (AMD EPYC).", "RPBE single point on a slab in our DFT code, with a search for lower electronic states, 2 runs (84 to 97 atoms): 26 to 104 s each on 16 vCPUs (AMD EPYC, Intel Xeon).", "searches for saddles and their ends with a learned potential, and not DFT (97 atoms): 10 s on one shared H100.", "rev-vdW-DF2 force constants of an adsorbate by finite differences in our DFT code, 3 runs (97 atoms): 408 to 667 s each on 16 vCPUs (AMD EPYC, Intel Xeon)."]}